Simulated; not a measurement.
{"material": "Ta(110) on ThO₂(110) (fluorite structure)", "family": "metal films on oxides and halides", "design": {"metal": "Ta(110)", "substrate": "ThO2(110)"}, "interface": "Ta(110) on ThO₂(110) (fluorite structure)", "metal_structure": "bcc", "model": "A clean film on a clean face, at 0 K. It is strained to a common cell with at least six of its atoms to a layer, and never to a smaller one or a multiple of that, even where the two lattices match, so it usually meets the face at many different sites. The work of adhesion is the work to part them, or twice the metal's surface energy if that is less. The contact angle follows from it by the Young–Dupré equation.", "method": "r²SCAN+rVV10 with PAW at 450 eV, in the DFT code. The learned potential PET-MAD searched for the face's reconstruction and the film's placing, and DFT relaxed the lowest that it found, with the ceramic's lower half held and the film's outer layers rigid. There is no dipole correction. Each material's crystal and surface energy, and an insulator's band edges, were calculated once beforehand, and aren't among this design's timed runs.", "check_against_measurements": {"summary": "The work of adhesion was compared with published wetting, mostly read at second hand (Harding 1970, Ogino 1973, Li 1992, Gladkikh 2015, and others). Nearly all is of liquid drops, whose works were divided by 0.78, the median ratio of the liquids' measured tensions to the calculated surface energies. On 46 pairs, changes were 0.73 J/m² off, against 0.84 for predicting none, but changes of substrate alone were no better than predicting none, and Fe, Co and Ni on silica came out about 1 J/m² too low. So the least change is supported only for a change of metal. A single contact angle, fitted to all pairs, does better, at 0.60. Pairs that reacted in the laboratory were left out, though some are allowed here, such as Ti on MgO. The angle was not scored, and the height and the barrier are unchecked. Three pairs that were found later, on Y₂O₃ and BaTiO₃, were missed by 0.4 to 0.6 J/m², and leave those figures nearly as they are. Only 16 of the listed crystals were compared, so the rest are unchecked, as are films of Sb, Bi and compounds.", "properties": {"work of adhesion": {"bar": "missed, with an error in a change of 0.73 J/m² where at most 0.45 was allowed, and 73% of signs right where 80% were needed", "least_change_taken_as_resolved": "0.8 J/m²"}}, "failed": {"a work of adhesion's change between two substrates": "an error in a change of 0.68 J/m², against a bar of 0.45 and 0.60 for predicting no change"}}, "work_of_adhesion_J_per_m2": 1.68, "work_to_part_J_per_m2": 1.68, "work_to_part_before_sides_relax_J_per_m2": 3.21, "work_to_part_by_PET_MAD_J_per_m2": 1.24, "given_back_as_sides_relax_J_per_m2": {"film": 0.61, "ceramic": 0.92}, "contact_angle_degrees": 114, "metal_surface_energy_J_per_m2": 2.86, "ceramic_surface_energy_mean_of_both_faces_J_per_m2": 1.63, "first_layer_above_highest_ceramic_atom_angstrom": 2.33, "first_layer_to_nearest_ceramic_atom": {"Ta–O": {"least_angstrom": 1.98, "mean_angstrom": 2.89, "film_atoms": 6, "film_atoms_near_the_least": 3, "near_means_within_angstrom": 0.35}, "Ta–Th": {"least_angstrom": 3.03, "mean_angstrom": 3.35, "film_atoms": 6, "film_atoms_near_the_least": 2, "near_means_within_angstrom": 0.35}}, "in_the_top_angstrom_of_a_cell_of_the_bare_face": "2 O and 1 Th", "area_angstrom2": 44.1, "film_principal_strains": [-0.0212, -0.0212], "angle_as_laid_between_film_shortest_in_plane_bond_and_face_shortest_repeat_degrees": 19.5, "k_mesh": [5, 3, 1], "electron_barrier_with_HSE06_edges_eV": 1.96, "ceramic_HSE06_gap_on_its_mesh_eV": 6.26, "barrier_range_over_the_middle_atoms_eV": 0.53, "barrier_definition": "The bulk's HSE06 conduction edge, lined up on the electrostatic potential at the slab's middle atoms, less the slab's r²SCAN+rVV10 Fermi level. The range is the span of those atoms' line-ups. That span is between single sites of a thin, relaxed slab, and isn't the mean's error. In 173 test designs the innermost atoms alone moved the mean by at most about 0.25 eV.", "bulk_HSE06_and_r2SCAN_edges_seconds_on_16_CPUs": 8, "structure_relaxed_by_PET_MAD": {"cell_angstrom": [[0.0, 5.587, 0.0], [-7.901, 0.0, 0.0], [0.0, 0.0, 28.599]], "elements": ["O", "O", "Th", "Th", "O", "O", "O", "O", "Th", "Th", "O", "O", "O", "O", "Th", "Th", "O", "O", "O", "O", "Th", "Th", "O", "O", "O", "O", "Th", "Th", "O", "O", "Ta", "Ta", "Ta", "Ta", "Ta", "Ta", "Ta", "Ta", "Ta", "Ta", "Ta", "Ta", "Ta", "Ta", "Ta", "Ta", "Ta", "Ta", "Ta", "Ta", "Ta", "Ta", "Ta", "Ta"], "positions_angstrom": [[-1.975, 4.272, 5.5], [-5.926, 4.272, 5.5], [-3.95, 0.001, 5.588], [-7.9, 0.001, 5.588], [-1.975, 1.316, 5.5], [-5.926, 1.316, 5.5], [-3.95, 1.381, 7.403], [-7.901, 1.381, 7.403], [-1.975, 2.794, 7.338], [-5.925, 2.794, 7.338], [-3.95, 4.206, 7.403], [-7.901, 4.206, 7.403], [-1.975, 4.19, 9.384], [-5.926, 4.19, 9.384], [-3.95, 0.0, 9.384], [0.0, 0.0, 9.384], [-1.975, 1.397, 9.384], [-5.926, 1.397, 9.384], [-3.855, 1.464, 11.323], [-8.078, 1.42, 11.357], [-1.99, 2.824, 11.365], [-5.9, 2.713, 11.354], [-3.944, 4.207, 11.302], [-7.868, 4.164, 11.48], [-2.043, 4.215, 13.617], [-5.131, 3.482, 13.615], [-3.993, -0.026, 13.197], [-8.023, 0.04, 13.288], [-2.036, 1.347, 13.617], [-6.003, 0.754, 12.667], [-2.163, 1.398, 15.685], [-2.17, 4.174, 15.688], [-4.979, 3.333, 15.547], [-7.507, 2.349, 16.143], [-4.806, 0.541, 16.187], [-7.466, 5.145, 16.224], [-0.921, 0.516, 18.362], [-0.92, 3.306, 18.336], [-3.543, 2.337, 18.264], [-6.176, 1.405, 18.39], [-3.499, 5.127, 18.327], [-6.125, 4.198, 18.379], [-2.215, 1.418, 20.768], [-2.215, 4.211, 20.768], [-4.848, 3.28, 20.768], [-7.482, 2.349, 20.768], [-4.848, 0.487, 20.768], [-7.482, 5.142, 20.768], [-0.898, 0.487, 23.099], [-0.898, 3.28, 23.099], [-3.532, 2.349, 23.099], [-6.165, 1.418, 23.099], [-3.532, 5.142, 23.099], [-6.165, 4.211, 23.099]]}, "structure_relaxed_by_DFT": {"cell_angstrom": [[0.0, 5.587, 0.0], [-7.901, 0.0, 0.0], [0.0, 0.0, 28.599]], "elements": ["O", "O", "Th", "Th", "O", "O", "O", "O", "Th", "Th", "O", "O", "O", "O", "Th", "Th", "O", "O", "O", "O", "Th", "Th", "O", "O", "O", "O", "Th", "Th", "O", "O", "Ta", "Ta", "Ta", "Ta", "Ta", "Ta", "Ta", "Ta", "Ta", "Ta", "Ta", "Ta", "Ta", "Ta", "Ta", "Ta", "Ta", "Ta", "Ta", "Ta", "Ta", "Ta", "Ta", "Ta"], "positions_angstrom": [[-1.975, 4.272, 5.5], [-5.926, 4.272, 5.5], [-3.95, 0.001, 5.588], [-7.9, 0.001, 5.588], [-1.975, 1.316, 5.5], [-5.926, 1.316, 5.5], [-3.95, 1.381, 7.403], [-7.901, 1.381, 7.403], [-1.975, 2.794, 7.338], [-5.925, 2.794, 7.338], [-3.95, 4.206, 7.403], [-7.901, 4.206, 7.403], [-1.975, 4.19, 9.384], [-5.926, 4.19, 9.384], [-3.95, 0.0, 9.384], [0.0, 0.0, 9.384], [-1.975, 1.397, 9.384], [-5.926, 1.397, 9.384], [-3.855, 1.453, 11.307], [-8.078, 1.403, 11.349], [-1.993, 2.807, 11.387], [-5.901, 2.723, 11.357], [-3.932, 4.215, 11.299], [-7.875, 4.149, 11.448], [-2.058, 4.209, 13.547], [-5.208, 3.49, 13.568], [-4.012, -0.007, 13.195], [-7.989, 0.006, 13.267], [-2.023, 1.357, 13.565], [-6.0, 0.793, 12.644], [-2.135, 1.406, 15.661], [-2.169, 4.166, 15.667], [-4.975, 3.317, 15.521], [-7.501, 2.359, 16.14], [-4.75, 0.506, 16.192], [-7.48, 5.143, 16.222], [-0.889, 0.505, 18.375], [-0.924, 3.287, 18.35], [-3.532, 2.369, 18.216], [-6.161, 1.434, 18.399], [-3.472, 5.144, 18.347], [-6.123, 4.215, 18.37], [-2.203, 1.43, 20.713], [-2.203, 4.223, 20.713], [-4.836, 3.292, 20.713], [-7.47, 2.361, 20.713], [-4.836, 0.499, 20.713], [-7.47, 5.154, 20.713], [-0.886, 0.499, 23.043], [-0.886, 3.292, 23.043], [-3.52, 2.361, 23.043], [-6.153, 1.43, 23.043], [-3.52, 5.154, 23.043], [-6.153, 4.223, 23.043]]}, "notes_on_the_results": {"warnings": ["The ceramic's top, from which the height is taken, is at its highest O, and 0.30 Å above the bare face's. Of the atoms in its outer 1 Å, 3 of 4 O have risen by 0.28 to 0.30 Å and 1 of 4 O has sunk by 0.63 Å. The rest have kept their heights within 0.1 Å."]}, "run_times": ["search of a film's placings with PET-MAD (54 atoms): 66 s on 16 vCPUs (AMD EPYC).", "r²SCAN+rVV10 relaxation of a slab, 5 runs (24 to 54 atoms): 45 to 357 s each on 16 vCPUs (AMD EPYC, Intel Xeon).", "r²SCAN+rVV10 levels of a slab (54 atoms): 37 s on 16 vCPUs (Intel Xeon)."]}